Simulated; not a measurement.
{"formula": "Rb2SnSi3O9", "space_group": "P6_3/m", "property": "effective masses", "method": {"name": "r²SCAN without spin–orbit coupling or phonons, as the bare bands' conductivity masses, averaged over each edge's carriers at 300 K", "program": "The DFT code and BoltzTraP2 26.3.1", "known_error": "We have no test on bands as narrow as its holes', whose masses depend strongly on the functional, and whose real carriers often hop as small polarons, while in our tests the electrons' masses of 12 semiconductors were 8% off HSE06's."}, "notes": ["A carrier's mass is the harmonic mean over directions.", "The distance to the next band is the least at one k-point, among the states within 0.1 eV of the edge.", "The remaining notes are on the crystal's structure and ground state.", "The gap in r²SCAN is typically 20 to 30% too narrow, by our tests."], "structure": {"cell": {"a": 7.002, "c": 10.079}, "sites": [["Rb", "4f", "1/3", "2/3", 0.0595], ["Sn", "2b", 0, 0, 0], ["Si", "6h", 0.3834, 0.1369, 0.25], ["O", "6h", 0.4959, 0.4073, 0.25], ["O", "12i", 0.0322, 0.7769, 0.6141]], "relaxed_in": "r²SCAN", "starting_structure": "a measured one from the Crystallography Open Database"}, "values": {"electron_mass_mₑ": 0.47, "electron_masses_by_direction_mₑ": {"in the ab plane": 0.5, "along c": 0.42}, "electron_density_of_states_mass_mₑ": 0.47, "effective_density_of_conduction_states_at_300_K_per_cm3": 8e+18, "conduction_bottom_at": "Γ", "distance_to_the_next_conduction_band_eV": 1.58, "hole_mass_mₑ": 3.2, "hole_masses_by_direction_mₑ": {"in the ab plane": 4.0, "along c": 2.3}, "hole_density_of_states_mass_mₑ": 6.2, "effective_density_of_valence_states_at_300_K_per_cm3": 3.9e+20, "valence_top_at": "M", "distance_to_the_next_valence_band_eV": 0.0}, "ground_state": {"method": "r²SCAN", "program": "dft", "energy_above_hull_meV_per_atom": 0, "magnetic_order": "none"}, "run_times": {"this_property": ["r²SCAN single point with band energies, 5 runs (30 atoms, 48 k-points): from 12 s (bands at 24 k-points) to 38 s (bands at 320 k-points) on 16 vCPUs (AMD EPYC), summing to 2.2 min.", "BoltzTraP2, band interpolation and Boltzmann transport (30 atoms, 7 bands, 308 irreducible k-points): 4 s on 4 vCPUs (Intel Xeon).", "Together these used 35 vCPU-minutes."]}}